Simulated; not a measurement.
{"formula": "Fe17O18", "space_group": "P-1", "property": "electric field gradients and quadrupole couplings", "method": {"name": "r²SCAN+U (U = 2.5 eV on Fe)", "program": "dft", "known_error": "In our tests on 74 crystals, none a known magnet or with a U, 83 quadrupole couplings lay typically 10% from the measured ones, but small ones can be far off, and in four salts with nearly degenerate d orbitals Fe's Mössbauer splittings were mostly 1.6 to 3 times too large."}, "notes": ["The gradients are for atoms at rest. Vzz is the tensor's principal value of largest size. A coupling is the size of eQVzz/h, for the isotope's tabulated quadrupole moment Q (Stone, IAEA, INDC(NDS)-0833, 2021). A site's number counts its element's sites in the structure's order.", "The gradients are those of the magnetic state, whose order, uneven filling of the orbitals or slight distortion can give a site a gradient or an asymmetry that the structure's symmetry forbids. Where it makes a site's atoms differ, the largest is given. An NQR line leaves out the hyperfine field of that order, which would split it.", "The remaining notes are on the crystal's structure and ground state.", "In our tests on oxides, the gap in r²SCAN with a U missed measured ones by 0.5 eV on average, and was about as often too wide as too narrow.", "r²SCAN+U can choose the wrong magnetic order, or give one to a crystal that really has none."], "caution": "Some of these results are doubtful; see the notes after them.", "values": {"sites": {"Fe1": {"Vzz_1e21_V_per_m2": 10.7, "asymmetry": 0.25}, "Fe2": {"Vzz_1e21_V_per_m2": 14.2, "asymmetry": 0.31}, "Fe3": {"Vzz_1e21_V_per_m2": 14.4, "asymmetry": 0.24}, "Fe4": {"Vzz_1e21_V_per_m2": -1.83, "asymmetry": 0.92}, "Fe5": {"Vzz_1e21_V_per_m2": 15.8, "asymmetry": 0.16}, "Fe6": {"Vzz_1e21_V_per_m2": 15.3, "asymmetry": 0.41}, "Fe7": {"Vzz_1e21_V_per_m2": 14.8, "asymmetry": 0.11}, "Fe8": {"Vzz_1e21_V_per_m2": 15.3, "asymmetry": 0.07}, "Fe9": {"Vzz_1e21_V_per_m2": 17.7, "asymmetry": 0.06}, "O1": {"Vzz_1e21_V_per_m2": -0.68, "asymmetry": 0.76, "Vzz_axis": "at 89° to its shortest bond (to Fe)", "isotope": "17O", "quadrupole_coupling_size_MHz": 0.419, "highest_NQR_line_MHz": 0.115}, "O2": {"Vzz_1e21_V_per_m2": 1.04, "asymmetry": 0.59, "Vzz_axis": "at 74° to its shortest bond (to Fe)", "isotope": "17O", "quadrupole_coupling_size_MHz": 0.643, "highest_NQR_line_MHz": 0.182}, "O3": {"Vzz_1e21_V_per_m2": 1.15, "asymmetry": 0.23, "Vzz_axis": "at 84° to its shortest bond (to Fe)", "isotope": "17O", "quadrupole_coupling_size_MHz": 0.711, "highest_NQR_line_MHz": 0.211}, "O4": {"Vzz_1e21_V_per_m2": -2.63, "asymmetry": 0.26, "Vzz_axis": "towards a neighbouring Fe", "isotope": "17O", "quadrupole_coupling_size_MHz": 1.63, "highest_NQR_line_MHz": 0.482}, "O5": {"Vzz_1e21_V_per_m2": -2.76, "asymmetry": 0.39, "Vzz_axis": "towards a neighbouring Fe", "isotope": "17O", "quadrupole_coupling_size_MHz": 1.71, "highest_NQR_line_MHz": 0.499}, "O6": {"Vzz_1e21_V_per_m2": 0.6, "asymmetry": 0.83, "Vzz_axis": "at 76° to its shortest bond (to Fe)", "isotope": "17O", "quadrupole_coupling_size_MHz": 0.37, "highest_NQR_line_MHz": 0.101}, "O7": {"Vzz_1e21_V_per_m2": 1.1, "asymmetry": 0.98, "isotope": "17O", "quadrupole_coupling_size_MHz": 0.681, "highest_NQR_line_MHz": 0.181}, "O8": {"Vzz_1e21_V_per_m2": -3.43, "asymmetry": 0.32, "Vzz_axis": "towards a neighbouring Fe", "isotope": "17O", "quadrupole_coupling_size_MHz": 2.12, "highest_NQR_line_MHz": 0.625}, "O9": {"Vzz_1e21_V_per_m2": 0.45, "asymmetry": 0.85, "Vzz_axis": "at 74° to its shortest bond (to Fe)", "isotope": "17O", "quadrupole_coupling_size_MHz": 0.281, "highest_NQR_line_MHz": 0.076}}}, "structure": {"cell": {"a": 6.785, "b": 8.057, "c": 8.14, "alpha": 110.88, "beta": 95.08, "gamma": 114.78}, "sites": [["Fe", "1a", 0, 0, 0], ["Fe", "2i", 0.0214, 0.3376, 0.336], ["Fe", "2i", 0.1691, 0.7287, 0.0562], ["Fe", "2i", 0.1808, 0.3973, 0.7178], ["Fe", "2i", 0.1785, 0.0604, 0.3962], ["Fe", "2i", 0.3317, 0.1078, 0.7823], ["Fe", "2i", 0.3343, 0.4488, 0.1171], ["Fe", "2i", 0.3365, 0.7698, 0.4476], ["Fe", "2i", 0.4984, 0.8208, 0.8255], ["O", "2i", 0.0688, 0.8533, 0.5094], ["O", "2i", 0.0878, 0.5505, 0.1999], ["O", "2i", 0.1061, 0.2118, 0.865], ["O", "2i", 0.2271, 0.2209, 0.2378], ["O", "2i", 0.2231, 0.5805, 0.5972], ["O", "2i", 0.2545, 0.907, 0.9201], ["O", "2i", 0.4036, 0.6273, 0.9602], ["O", "2i", 0.4132, 0.311, 0.6561], ["O", "2i", 0.4406, 0.9838, 0.3132]], "relaxed_in": "r²SCAN+U (U = 2.5 eV on Fe)", "starting_structure": "a calculated one from the Materials Project"}, "ground_state": {"method": "r²SCAN+U", "program": "dft", "energy_above_hull_meV_per_atom": 32, "magnetic_order": "antiferromagnetic", "kind_of_order_is_decided_in_this_method": false}, "notes_on_the_results": {"notes": ["By Löwdin's projections, O4's p orbital along the axis of Vzz holds 1.79 electrons, and the two across it 1.75 each on average; O5's p orbital along the axis of Vzz holds 1.79 electrons, and the two across it 1.73 each on average; O8's p orbital along the axis of Vzz holds 1.80 electrons, and the two across it 1.73 each on average. These counts move charge from anions to cations, so they compare only between sites with like neighbours, and to about 0.03 electron. In our tests an imbalance of under 0.2 electron followed the gradient poorly.", "Where the asymmetry is near 1, Vzz's sign and axis say little.", "The remaining notes are on the crystal's structure and ground state.", "Started from a learned potential's guess instead, DFT relaxes the crystal into another form, with space group P-1 and 10.41 Å³ per atom, which is 6 meV per atom lower, and which the energy above the hull doesn't count.", "The lowest calculated mixture of competing phases rests on the fitted energy of Fe, with which that metal's compounds are usually off by 0.1 eV for each of its atoms, and seldom by over 0.3. Alloys and other metal-rich compounds of Fe are left out in r²SCAN+U, and one of them might lower the mixture.", "The electrons with a U may settle in several states, and this is the lowest that a search found in this cell."]}, "run_times": {"this_property": ["r²SCAN+U single point with electric field gradients (70 atoms, 60 k-points, spin-polarised): 15 min on 16 vCPUs (AMD EPYC).", "r²SCAN+U single point (70 atoms, 60 k-points, spin-polarised): 5.9 min on 32 vCPUs (AMD EPYC).", "Together these used 7.1 vCPU-hours."]}}